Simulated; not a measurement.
{"material": "amorphous Hf₆₈Ta₃₂ oxide", "nominal_atomic_percent": {"Hf": 21.52, "O": 68.35, "Ta": 10.13}, "how_its_cells_were_made": "The learned potential PET-MAD-S 1.6 cooled 6 melts of about 99 atoms (starting temperature 4400 to 4500 K) at 97 to 99 K/ps, with its pressure corrected to DFT's, to 45% of their starting temperature, and then to 300 K in a few ps. VASP, in r²SCAN+rVV10 without spin, then relaxed each glass's atoms and volume at 0 K. Springs kept the hot anions from pairing. So fast a quench leaves more disorder than a real glass has, and the composition may really crystallise or unmix.", "cell": "Number 5 of 6. One cell's values scatter about the glass's.", "atoms_in_the_cell": {"Hf": 21, "O": 67, "Ta": 10}, "structure": {"method": "A learned potential's quench, last relaxed in r²SCAN+rVV10 by our DFT code.", "cubic_cell_side_angstrom": 10.72, "positions_angstrom": {"Hf": [[9.22, 5.73, 5.49], [4.47, 10.39, 2.76], [0.91, 0.63, 7.98], [10.13, 1.35, 5.08], [10.09, 9.98, 2.61], [6.68, 4.75, 3.6], [1.45, 1.9, 2.27], [8.29, 1.63, 7.58], [9.86, 1.39, 0.1], [6.46, 3.33, 0.1], [6.99, 4.93, 7.67], [6.9, 0.08, 0.23], [1.52, 7.23, 7.19], [10.68, 3.95, 7.86], [3.56, 1.72, 10.4], [3.77, 6.99, 4.36], [9.5, 8.92, 6.44], [6.9, 9.22, 8.17], [3.15, 4.11, 7.57], [6.68, 8.5, 4.56], [6.51, 6.85, 10.41]], "O": [[6.88, 6.84, 3.19], [7.5, 9.5, 6.29], [1.28, 0.9, 5.99], [0.98, 9.38, 6.98], [6.22, 2.77, 4.06], [7.24, 4.91, 5.62], [0.44, 7.56, 9.16], [4.93, 5.23, 7.84], [5.54, 1.44, 10.38], [7.96, 1.98, 0.19], [1.78, 6.14, 4.01], [7.04, 3.96, 1.83], [7.97, 1.3, 5.57], [10.4, 4.49, 9.81], [3.28, 10.68, 4.37], [8.21, 8.92, 3.01], [0.18, 5.82, 1.59], [4.79, 8.49, 3.44], [2.01, 8.29, 0.51], [1.76, 2.58, 0.16], [9.01, 5.21, 7.5], [1.43, 9.01, 3.14], [8.76, 5.28, 3.5], [9.99, 2.01, 8.86], [4.47, 9.72, 0.72], [0.37, 4.78, 5.8], [5.02, 9.13, 7.65], [5.35, 5.96, 1.01], [9.69, 2.8, 6.45], [4.6, 7.46, 9.76], [8.87, 10.35, 0.7], [2.26, 3.91, 2.55], [2.9, 8.07, 8.34], [1.55, 2.63, 7.86], [7.01, 4.99, 9.79], [3.23, 6.25, 6.47], [10.35, 8.33, 1.3], [5.99, 10.49, 4.41], [3.93, 2.95, 8.93], [8.95, 1.01, 3.24], [10.45, 7.16, 6.39], [2.49, 8.26, 5.4], [1.57, 5.26, 8.07], [10.19, 9.83, 4.77], [10.72, 10.3, 9.58], [7.01, 3.02, 8.11], [10.32, 7.33, 3.54], [3.12, 6.87, 2.26], [9.78, 0.24, 7.05], [2.72, 0.01, 9.4], [5.37, 7.34, 5.71], [8.33, 7.03, 0.62], [0.8, 0.55, 3.62], [10.45, 2.93, 1.4], [0.45, 0.42, 1.28], [8.31, 7.49, 5.34], [6.6, 7.07, 8.22], [2.49, 5.22, 0.25], [8.88, 8.57, 8.48], [3.26, 1.1, 1.83], [6.76, 8.92, 10.24], [6.28, 0.56, 2.12], [7.45, 0.3, 8.85], [0.47, 2.87, 4.02], [4.48, 3.42, 0.86], [4.61, 5.2, 3.54], [2.98, 3.65, 5.58]], "Ta": [[1.65, 4.28, 4.49], [1.23, 7.33, 2.28], [0.77, 4.35, 0.52], [10.02, 8.62, 10.03], [8.73, 7.05, 2.51], [3.31, 8.93, 10.15], [7.11, 1.2, 3.87], [4.6, 7.25, 7.62], [3.84, 5.05, 1.61], [1.68, 9.96, 4.98]]}}, "density": {"method": "The volume that VASP's r²SCAN+rVV10 gave after the learned potential's quench.", "known_error": "It was 4% from the measured density (root mean square) in 45 oxide glasses and dense films.", "g_per_cm3": 8.94}, "thermal_conductivity": {"method": "Calculated by the harmonic theory of Allen and Feldman, in r²SCAN+rVV10 without spin, by our plane-wave PAW DFT code. That relaxed the cell's atoms again at its volume, to 0.003 eV/Å, and found its force constants by perturbation theory, at 500 eV and Γ. They were interpolated to 4×4×4 wavevectors, with the long-ranged forces of the Born charges. A mode's diffusivity sums its couplings to the others by the heat flux, and we gave that sum's delta function a Gaussian's standard deviation of 1.2 meV, which is four spacings of the lower half of the modes. The modes have Bose–Einstein statistics, and the structure is frozen at every temperature. Anharmonicity, the long free paths of sound waves, any electrons' heat and a film's interfaces are left out.", "known_error": "It usually reads low, and it failed its check on films. For about 55 bulk oxide glasses at room temperature, it gave a median 0.8 of the measured value, and 0.65 to 1.1 for eight in ten. About a quarter of those were measured as diffusivities, which we multiplied by our own heat capacities. For 19 oxide and nitride films the median was 0.8 too, but that range was 0.5 to 1.6, and it predicted the changes between one laboratory's films no better than assuming none. In–Zn and In–Ga–Zn oxides read 0.45 to 0.75, and no oxide of Hf or Zr could be checked. Other temperatures are nearly unchecked, and the cold values can be much lower still, as Si₃N₄'s was at 100 K.", "cautions": ["Some of these results are doubtful; see the notes after them."], "at_300_k_w_per_m_k": 0.802, "along_x_y_and_z_at_300_k_w_per_m_k": [0.799, 0.787, 0.819], "by_temperature_w_per_m_k": {"100 K": 0.397, "150 K": 0.543, "200 K": 0.655, "250 K": 0.74, "300 K": 0.802, "400 K": 0.882, "500 K": 0.927, "600 K": 0.955}, "notes_on_the_results": {"cautions": ["In this cell, some interpolated modes away from Γ are imaginary, and are left out."]}}, "dielectric_response": {"method": "Perturbation theory in r²SCAN+rVV10 by our DFT code, on a shifted 2×2×2 mesh, with the ions' part from the harmonic modes at Γ. One soft mode can dominate that part in a cell.", "known_error": "These weren't themselves checked against measurements. In 356 oxide cells both constants were a median 2% above those of a method in VASP, whose static constant erred by about 25% against measured oxides. That one was 1.6 to 1.8 times too high for five of nine films with much La or Zr, and only 0.4 to 0.6 of the four highest measured constants, those of Nb₂O₅, SrTa₂O₆, LaLuO₃ and a bismuth borate.", "electronic_dielectric_constant": 4.37, "static_dielectric_constant": 21.7, "mean_born_charges_e": {"Hf": 5.12, "O": -2.45, "Ta": 5.69}}, "run_times": ["r²SCAN+rVV10 relaxation, perturbation theory with a field and Allen–Feldman sums in our DFT code (98 atoms): 598 s on 16 vCPUs (AMD EPYC)."]}